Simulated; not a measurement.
{"formula": "Zn2SiO4", "space_group": "I-42d", "property": "Pockels effect", "method": {"name": "r²SCAN perturbation theory for χ⁽²⁾, the Raman tensors, the Born charges and the vibrations at Γ, in a clamped cell at 0 K and at low optical frequency", "program": "The DFT code, with our own scripts for combining those by Veithen, Gonze and Ghosez's formula", "known_error": "In our tests on ten bulk crystals with gaps over 1.5 eV in r²SCAN, a main entry was typically 16% from the measured one and 0.6 to 1.3 times it, but three or four times off against films of AlN and GaN, and other entries were rougher."}, "notes": ["r is in Voigt's notation, with x, y and z along a, b and c. Symmetry gives the entries that aren't listed, and all change sign in the inverted crystal.", "Each largest value is over all polarisations of the light and directions of the field. The field's sense, which isn't given, is the one that makes r positive, and its parts' signs follow that.", "A field E changes the refractive index n by −n³rE/2.", "A direction in square brackets is a lattice vector's.", "r²SCAN can make the gap of an oxide of Zn far too narrow and the electrons' response too large, as in our tests it made ZnO's d₃₃ three times what Zu et al. (arXiv:2304.14532) measured.", "The remaining notes are on the crystal's structure and ground state.", "The measured crystal that matches it was made under high pressure, and may be only metastable at normal pressure.", "A real form can lie above another if it is made at high pressure or temperature. DFT can also misrank two forms, as r²SCAN puts rutile above anatase, and hcp Co above bcc.", "The gap in r²SCAN is typically 20 to 30% too narrow, by our tests."], "caution": "The crystal's structure or ground state is in some doubt; see the notes after the results.", "structure": {"cell": {"a": 7.013, "c": 6.442}, "sites": [["Zn", "8d", 0.3438, 0.25, 0.125], ["Si", "4a", 0, 0, 0], ["O", "16e", 0.0151, 0.693, 0.3921]], "relaxed_in": "r²SCAN", "starting_structure": "a measured one from the Crystallography Open Database"}, "values": {"largest_r_pm_per_V": 0.18, "largest_n3r_pm_per_V": 1.06, "largest_n3r_over_the_permittivity_along_the_field_pm_per_V": 0.12, "of_the_largest_r": {"light_polarised": "along [110]", "field": "along c", "electrons_part_pm_per_V": 0.08, "ions_part_pm_per_V": 0.1, "clamped_permittivity_along_the_field": 8.85, "vibrations_that_give_most": [{"frequency_cm-1": 256, "part_pm_per_V": 0.16, "kinetic_energy": "56% on O and 44% on Zn"}, {"frequency_cm-1": 876, "part_pm_per_V": -0.06, "kinetic_energy": "56% on O and 44% on Si"}]}, "r_pm_per_V": {"r63": -0.18, "r41": -0.01}, "electrons_parts_pm_per_V": {"r63": -0.08, "r41": -0.09}, "ions_parts_pm_per_V": {"r63": -0.1, "r41": 0.08}, "refractive_indices_for_light_polarised": {"across c": 1.801, "along c": 1.78}}, "measured": ["Measured on Zn2SiO4 (willemite, R-3): refractive index 1.694 (single crystal, at 589 nm, in the basal plane, 298 K).", "Measured on Zn2SiO4 (willemite, R-3): refractive index 1.719 (single crystal, at 589 nm, along c, approximate).", "Measured on Zn2SiO4 (willemite, R-3): refractive index 1.691 (single crystal, at 589 nm, in the basal plane).", "Measured on Zn2SiO4 (R-3): refractive index 1.719 (powder, at 589 nm, along c, grain immersion in white light).", "Measured on Zn2SiO4 (R-3): refractive index 1.691 (powder, at 589 nm, in the basal plane, grain immersion in white light).", "Measured on Zn2SiO4 (willemite, R-3): refractive index 1.72 (single crystal, at 589 nm, along c)."], "ground_state": {"method": "r²SCAN", "program": "dft", "energy_above_hull_meV_per_atom": 15, "magnetic_order": "none"}, "notes_on_the_results": {"notes": ["The electrons' response keeps r²SCAN's own gap, which is about 3.4 eV on its k-mesh, though a mesh can miss the band edges. The cell is clamped, as above its acoustic resonances, so the part that a piezoelectric strain adds is left out.", "The product n³r is largest for about the same light and field as r.", "The ratio of n³r to the clamped permittivity along the field is largest for about the same light and field as r.", "The remaining notes are on the crystal's structure and ground state.", "The crystal lies 15 meV per atom above another structure of this formula, a measured one (COD 9007627) in space group R-3."]}, "run_times": {"this_property": ["r²SCAN DFPT Raman tensors and χ⁽²⁾ with their ground state (14 atoms, 3×3×3 k-mesh, 6×6×6 k-mesh for the field's response in a reduced basis): 4.2 min on 16 vCPUs (AMD EPYC).", "r²SCAN DFPT Γ-point phonons, permittivity and Born charges with their ground state (14 atoms, 4×4×4 k-mesh, 4×4×4 k-mesh for the field's response in a reduced basis): 22 min on 4 vCPUs (AMD EPYC 7R43).", "Together these used 2.6 vCPU-hours."]}}